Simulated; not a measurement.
{"film": "amorphous silicon oxycarbide with 9% C and no H", "guest": "Tl", "charge": "+1", "method": "Plane-wave PAW DFT in our DFT code, at Γ, in fixed periodic cells with one added atom of the guest. Many starts were proposed by a learned potential, and r²SCAN found every structure here, with a cutoff of 330 eV, coarse grids and a held total spin. Energies are single points at those structures, with a free spin and the program's search for lower electronic states, in r²SCAN, r²SCAN+rVV10 and PBEsol at 570 eV, and in HSE06 and DD-PBE0 at 510 eV. (The cutoffs are smooth, and the program's warnings quote their upper ends, 10% higher.) Another method may prefer another site, spin or path than r²SCAN's. DD-PBE0 is PBE0 with 1/ε∞ of exact exchange, here 0.39. A full shell with a wide gap was tested for a magnetic state only in r²SCAN. There is no spin–orbit coupling, and no thermal or zero-point term. A cell's highest filled and lowest empty Kohn–Sham levels are given where they lie at the guest, shifted for its images, which can put them outside the gap.", "cells": "The film is modelled by 5 periodic cells, with no surface, which were chosen from 12 for a low energy and a wide gap. Each was built from chosen groups, with no dangling bond, by Wooten, Winer and Weaire's bond switching on our own rough springs, at a chosen 2.3 g/cm³, so its chemistry is assumed, and a deposited film has more defects. The learned potential PET-MAD-S 1.6 then relaxed each, with or without a brief anneal, and kept whichever of 50 or more local disturbances lowered it, and r²SCAN+rVV10 relaxed it to zero stress. This record uses 3 of them.", "check_against_measurements": "This film and charge haven't been checked. In the method's main check, which it missed, singly charged ions' barriers in SiO₂ and As₂Se₃ were about a quarter too low. Six looser comparisons were from 56% too low to 31% too high, and four disputed or doubtful measurements were missed by factors of 2 to 9.", "known_errors": "Cells' barriers scatter by a median 21% of their mean. A missed chain leaves a barrier too high, and a missed site too low. Searched twice as hard from another seed, 11 barriers under 2.8 eV moved by a mean of 7% (37% at worst). Higher ones are usually too high: 11 moved by a mean of 12% (39% at worst), mostly downwards. The RPA, at r²SCAN's structures, differed from 113 full shells' barriers by a mean of 4%, and VASP's r²SCAN from 14 barriers by 1%. In cells four times as large, 9 barriers at charge +1 moved by a mean of 1.4%, and 3 other saddles weren't found again. Real films have rarer and deeper traps, and other defects, than a few small cells do.", "film_alone": {"atoms_in_a_cell": {"Si": 42, "C": 10, "O": 64}, "density_g_per_cm3": 2.38, "r²SCAN_permittivity_at_Γ_as_a_median_of_three_cells": {"static": 4.67, "optical": 2.57}, "gap_at_Γ_eV": {"r²SCAN": 5.34, "r²SCAN+rVV10": 5.29, "PBEsol": 4.69, "HSE06": 6.15, "DD-PBE0": 8.11}}, "definitions": "A cell's barrier is the highest top on the lowest chain of hops found that takes the guest from its lowest site to a site at least 10 Å away, and counts from the lowest site. The search, in r²SCAN, pulled the guest from the low sites in many directions, ran elastic bands between some of them, converged the saddles that mattered, and relaxed to both sides of each. The other methods were run only at the first site and r²SCAN's one or two highest tops, so they can miss their own highest. It's that atom's own barrier, with no field and no other defect. The charge is the whole cell's, and the barrier has no correction for its images. The film's strain energy is that of its atoms as they stand, with the guest taken away, over the untouched film. Its lasting change compares the last site with the first, each emptied and relaxed. Two of the film's atoms count as bonded up to 0.33 Å over their covalent radii's sum, unless both are Si, Ge, B or P and they share two or more N, O or C neighbours. A bond is listed as broken or made only if their distance also changes by over 0.5 Å, and a metal's contacts with metals, Si or Ge aren't listed.", "this_charge's_mean_energy_over_the_stablest_at_mid-gap_eV": {"r²SCAN": 0.0, "HSE06": 0.0}, "mean_barrier_eV": {"r²SCAN": 1.64, "r²SCAN+rVV10": 1.62, "PBEsol": 1.45, "HSE06": 1.68, "DD-PBE0": 1.65}, "methods_spread_percent_of_r²SCAN's": 14, "methods_agree_on_the_cells'_order": true, "rates": {"about": "log₁₀ of the rate a second of such a move, from each method's mean barrier, with an assumed prefactor of 10¹³ a second, no field, and the film and the charge unchanged. An error of 0.2 eV is 1.5 powers of ten at 400 °C.", "100 °C": {"r²SCAN": -9.1, "r²SCAN+rVV10": -8.9, "PBEsol": -6.6, "HSE06": -9.7, "DD-PBE0": -9.3, "r²SCAN's_slowest_and_fastest_cells": [-37.5, 8.1]}, "400 °C": {"r²SCAN": 0.7, "r²SCAN+rVV10": 0.9, "PBEsol": 2.1, "HSE06": 0.4, "DD-PBE0": 0.6, "r²SCAN's_slowest_and_fastest_cells": [-15.0, 10.3]}}, "by_cell": {"cell 1": {"search": "16 paths that a learned potential proposed, 631 pulls and 7 bands met 56 sites and 24 converged saddles, in 17,844 force calls, of which the last 9,167 gained little or nothing.", "barrier_eV": {"r²SCAN": 3.74, "r²SCAN+rVV10": 3.64, "PBEsol": 3.28, "HSE06": 3.95, "DD-PBE0": 3.92}, "r²SCAN": {"lowest_site": {"film's_bonds_changed": "none", "neighbours_Å": "none (the nearest is O at 2.93)", "guest's_Bader_charge_e": 0.9, "cell's_moment_μB": 0, "lowest_empty_level": {"over_the_film's_valence_edge_eV": 4.51, "share_on_the_guest": 0.59}, "film's_strain_energy_eV": 0.2, "atoms_within_3.6_Å_of_the_guest_xyz": "O -1.54 0.00 -2.49; O 2.56 0.68 -1.27; O -1.07 -2.28 -1.55; O -2.77 1.15 -0.69; O -0.66 -2.94 0.83; O 1.66 -1.37 -2.37"}, "highest_top": {"distance_from_the_lowest_site_Å": 10.7, "film's_bonds_changed_since_then": "none", "neighbours_Å": "O 2.38, O 2.38, O 2.55, O 2.58", "guest's_Bader_charge_e": 0.75, "cell's_moment_μB": 0, "highest_filled_level": {"over_the_film's_valence_edge_eV": -0.09, "share_on_the_guest": 0.39}, "film's_strain_energy_eV": 1.4, "atoms_within_3.6_Å_of_the_guest_xyz": "O -2.05 -0.77 -0.93; O 1.11 0.84 -1.93; O 1.28 -1.29 1.79; O -1.58 1.89 0.77; O 2.70 0.33 0.14; Si -0.26 -1.42 2.44; C -2.14 -0.84 1.81; Si 2.45 1.29 -1.13; Si 2.76 -0.75 1.35; Si -0.01 1.83 -2.61; Si -2.56 0.98 1.73; Si -2.83 -1.60 0.28; O -1.25 0.81 -2.91; Si -2.59 0.28 -2.09; O -0.20 -3.28 -0.78; Si -1.96 2.84 -0.52; C -0.42 3.26 -1.44"}, "hops": [{"top_eV": 0.27, "top_is": "a site with next to no barrier beside it", "neighbours_at_the_top_Å": "none (the nearest is O at 2.89)", "next_site_eV": 0.11, "neighbours_there_Å": "none (the nearest is O at 2.79)", "guest_moves_Å": 5.4, "film's_largest_move_Å": 0.1, "lesser_sites_passed": 2}, {"top_eV": 0.3, "neighbours_at_the_top_Å": "none (the nearest is O at 2.93)", "next_site_eV": 0.1, "neighbours_there_Å": "none (the nearest is O at 2.73)", "guest_moves_Å": 3.6, "film's_largest_move_Å": 0.1, "lesser_sites_passed": 1}, {"top_eV": 3.74, "neighbours_at_the_top_Å": "O 2.38, O 2.38, O 2.55, O 2.58", "next_site_eV": 0.27, "neighbours_there_Å": "none (the nearest is O at 2.89)", "guest_moves_Å": 8.1, "film's_largest_move_Å": 0.1}], "film's_bonds_changed_at_the_end": "none", "lasting_change_in_the_film_eV": 0.0}}, "cell 2": {"search": "203 pulls and 5 bands met 19 sites and 11 converged saddles, in 4,116 force calls, of which the last 3,587 gained little or nothing.", "barrier_eV": {"r²SCAN": 0.37, "r²SCAN+rVV10": 0.4, "PBEsol": 0.35, "HSE06": 0.3, "DD-PBE0": 0.32}, "r²SCAN": {"lowest_site": {"film's_bonds_changed": "none", "neighbours_Å": "none (the nearest is O at 2.71)", "guest's_Bader_charge_e": 0.89, "cell's_moment_μB": 0, "lowest_empty_level": {"over_the_film's_valence_edge_eV": 4.08, "share_on_the_guest": 0.65}, "film's_strain_energy_eV": 0.23, "atoms_within_3.6_Å_of_the_guest_xyz": "O 0.48 0.94 2.50; O -1.39 -1.95 1.45; O 2.58 0.07 1.42; O -2.94 0.08 1.50; Si 2.06 0.55 2.90"}, "highest_top": {"distance_from_the_lowest_site_Å": 8.9, "film's_bonds_changed_since_then": "none", "neighbours_Å": "O 2.71", "guest's_Bader_charge_e": 0.91, "cell's_moment_μB": 0, "lowest_empty_level": {"over_the_film's_valence_edge_eV": 3.49, "share_on_the_guest": 0.79}, "film's_strain_energy_eV": 0.21, "atoms_within_3.6_Å_of_the_guest_xyz": "O 1.77 -1.42 -1.48; O 1.90 -1.82 0.97; Si 2.35 -2.53 -0.41; O -1.05 -0.99 -3.29"}, "hops": [{"top_eV": 0.33, "neighbours_at_the_top_Å": "none (the nearest is O at 2.77)", "next_site_eV": 0.25, "neighbours_there_Å": "none (the nearest is O at 2.96)", "guest_moves_Å": 3.9, "film's_largest_move_Å": 0.3}, {"top_eV": 0.3, "top_is": "a site with next to no barrier beside it", "neighbours_at_the_top_Å": "none (the nearest is O at 2.94)", "next_site_eV": 0.25, "neighbours_there_Å": "none (the nearest is O at 2.78)", "guest_moves_Å": 2.1, "film's_largest_move_Å": 0.0, "lesser_sites_passed": 1}, {"top_eV": 0.31, "neighbours_at_the_top_Å": "none (the nearest is O at 2.86)", "next_site_eV": 0.1, "neighbours_there_Å": "none (the nearest is O at 2.81)", "guest_moves_Å": 3.6, "film's_largest_move_Å": 0.1}, {"top_eV": 0.37, "neighbours_at_the_top_Å": "O 2.71", "next_site_eV": 0.32, "neighbours_there_Å": "none (the nearest is O at 2.92)", "guest_moves_Å": 4.9, "film's_largest_move_Å": 0.1, "lesser_sites_passed": 1}], "film's_bonds_changed_at_the_end": "none", "lasting_change_in_the_film_eV": 0.0}}, "cell 3": {"search": "189 pulls and 6 bands met 16 sites and 3 converged saddles, in 3,942 force calls, of which the last 3,606 gained little or nothing.", "barrier_eV": {"r²SCAN": 0.81, "r²SCAN+rVV10": 0.84, "PBEsol": 0.73, "HSE06": 0.78, "DD-PBE0": 0.72}, "r²SCAN": {"lowest_site": {"film's_bonds_changed": "none", "neighbours_Å": "none (the nearest is O at 2.93)", "guest's_Bader_charge_e": 0.89, "cell's_moment_μB": 0, "film's_strain_energy_eV": 0.2, "atoms_within_3.6_Å_of_the_guest_xyz": "O 2.09 -0.35 -2.02; O -2.43 -0.08 -1.64; O -1.13 -0.17 2.74; O -0.28 -1.09 -2.88; O -0.48 1.78 -2.50; O 1.69 2.18 -1.47; O 1.77 2.35 1.12; O 0.90 -1.78 2.55; O 1.29 0.63 3.10; O -2.29 2.51 0.72; Si 0.29 -0.57 3.46; O -0.68 -3.25 1.16"}, "highest_top": {"distance_from_the_lowest_site_Å": 2.2, "film's_bonds_changed_since_then": "none", "neighbours_Å": "O 2.54, O 2.65, O 2.68", "guest's_Bader_charge_e": 0.87, "cell's_moment_μB": 0, "lowest_empty_level": {"over_the_film's_valence_edge_eV": 4.31, "share_on_the_guest": 0.6}, "film's_strain_energy_eV": 0.34, "atoms_within_3.6_Å_of_the_guest_xyz": "O -0.66 1.09 -2.20; O 0.71 1.06 2.32; O 1.19 -2.29 0.72; O -1.91 1.42 1.83; O 0.34 -2.66 -1.58; Si 0.28 -3.33 -0.09; O -2.71 1.96 -0.56; Si -0.66 1.75 2.83; O 2.66 -0.66 2.05; Si -2.05 1.99 -2.06; Si 1.93 -2.10 2.12"}, "hops": [{"top_eV": 0.81, "neighbours_at_the_top_Å": "O 2.54, O 2.65, O 2.68", "next_site_eV": 0.24, "neighbours_there_Å": "O 2.70", "guest_moves_Å": 9.3, "film's_largest_move_Å": 0.1, "lesser_sites_passed": 2}, {"top_eV": 0.47, "neighbours_at_the_top_Å": "O 2.59", "next_site_eV": 0.0, "neighbours_there_Å": "none (the nearest is O at 2.93)", "guest_moves_Å": 3.8, "film's_largest_move_Å": 0.1}], "film's_bonds_changed_at_the_end": "none", "lasting_change_in_the_film_eV": 0.0}}}, "doubts": ["Some of these results are doubtful; see the notes after them."], "notes_on_the_results": {"doubts": ["In cell 3 a clearly lower chain also goes 10 Å, but was followed only as far as a shallow site, so the barrier may be too high."]}, "run_times": ["further relaxations at one charge, in r²SCAN at the searches' cutoff, in our DFT code, 3 runs (117 atoms): 45 to 51 s each on one H100.", "a stretch of the search for hops, in r²SCAN at the searches' cutoff, in our DFT code, 5 runs (117 atoms): 294 to 958 s each on one H100.", "searches for saddles and their ends with a learned potential, and not DFT, 2 runs (117 atoms): 137 to 155 s each on one shared H100.", "saddles from proposed paths, in r²SCAN at the searches' cutoff, in our DFT code (117 atoms): 126 s on one H100.", "single points in r²SCAN, with the search for lower states, in our DFT code, 7 runs (116 to 117 atoms): 126 to 452 s each on 8 vCPUs (AMD EPYC 9755).", "single points in r²SCAN, then r²SCAN+rVV10, then PBEsol, with the search for lower states, in our DFT code, 7 runs (117 atoms): 106 to 267 s each on 8 vCPUs (AMD EPYC 9755).", "single points in HSE06, then DD-PBE0, with the search for lower states, in our DFT code, 7 runs (117 atoms): 15 to 21 s each on one H100.", "relaxations of the film with the guest taken out, in r²SCAN at the searches' cutoff, in our DFT code, 3 runs (116 atoms): 119 to 212 s each on 4 vCPUs (AMD EPYC 9755)."]}